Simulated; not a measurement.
{"material": "amorphous Si₂₂Te₇₈", "family": "selector and phase-change alloys", "design": {"base": "Te", "second": "Si", "second_percent": 22, "third": null, "third_percent": 0, "fourth": null, "fourth_percent": 0}, "nominal_atomic_percent": {"Si": 22.0, "Te": 78.0}, "method": "One cell of this glass, which learned potentials quenched from the melt and DFT then relaxed. One cell's values scatter about the glass's. The melts were cooled under a load, which was chosen to bring six trial glasses near their measured densities. So fast a quench leaves more disorder than a real glass has, and the composition may really crystallise or unmix. VASP then calculated the cells in r²SCAN+rVV10 at one k-point, without spin. A cell counts as relaxed if no force is over 0.15 eV/Å. A learned potential proposes how the ions follow a strain or a field, and directions in which it slides are pinned. That can leave one cell's modulus a fifth too high. The moduli are Voigt's averages, an upper bound. Neighbours are counted within 0.4 Å of the sum of their covalent radii but not across four-membered rings, and their means are over the atoms. The mean bond length averages each kind of bond's median. The formation energy is from the elements' crystals and molecules, whose runs had their own cutoff and k-meshes, with no correction. The electrons' responses are plain r²SCAN's. The spectrum is of independent electrons on a finer mesh, with the empty bands raised by HSE06's shift. Tauc's line is fitted where α is 100,000 to 400,000 per cm. The index is at 1550 nm, from that spectrum alone. The index leaves out the defects' absorption, below the Tauc gap or under 0.25 eV in r²SCAN. A nearly gapless cell's index can be a fifth from the others'.", "check_against_measurements": {"summary": "Against measurements on chalcogenide films and glasses, this method's mean error, and its root-mean-square error in a change, were: density 3% low and 4% (32 cases, and 1 with no value); Young's modulus 14% low and 20% (32 cases); index 7% high and 11% (18 cases); dielectric constant κ 4% high and 24% (8 cases, and 2 with no value); Tauc gap 22% low and 29% (27 cases). Over amorphous materials of all sorts, they were 1% high and 2% for 50 bond lengths, and 1% high and 13% for 53 coordination numbers. Between like materials the Tauc gap did no better than predicting no change. There were too few cases to judge dielectric constant κ. No formation energy or thermal conductivity was compared.", "properties": {"density": {"bar": "met", "least_change_taken_as_resolved": "10%"}, "Young's modulus": {"bar": "missed, with an error in a change of 20%, against a bar of 13% and 44% for predicting no change", "least_change_taken_as_resolved": "22%"}, "refractive index": {"bar": "missed, with an error in a change of 11%, against a bar of 3.5% and 22% for predicting no change", "least_change_taken_as_resolved": "13%"}, "mean bond length": {"bar": "missed, with an error in a change of 2.7% among films, against a bar of 2% and 22% for predicting no change", "least_change_taken_as_resolved": "4%"}, "mean coordination number": {"bar": "missed, with an error in a change of 13% (15% among films), against a bar of 10% and 69% for predicting no change", "least_change_taken_as_resolved": "17%"}}, "failed": {"Tauc gap, between like materials": "an error in a change of 29%, against a bar of 9% and 24% for predicting no change"}}, "atoms_in_the_cell": {"Si": 22, "Te": 78}, "density_g_per_cm3": 4.894, "youngs_modulus_gpa": 17.698, "mean_coordination": 2.48, "mean_bond_length_angstrom": 2.614, "formation_energy_ev_per_atom": 0.04, "bulk_modulus_gpa": 13.892, "shear_modulus_gpa": 6.872, "failures": [], "structure_from_the_learned_potential": {"cubic_cell_side_angstrom": 15.195, "positions_angstrom": {"Si": [[12.778, 13.171, 14.511], [2.908, 10.596, 10.414], [15.04, 8.305, 9.018], [13.161, 1.784, 3.057], [4.744, 11.893, 9.478], [6.021, 12.698, 6.026], [3.087, 10.032, 1.447], [2.138, 6.55, 0.888], [12.605, 1.143, 14.509], [2.744, 14.221, 11.258], [1.03, 4.148, 3.037], [7.181, 2.273, 2.095], [6.947, 11.011, 9.287], [9.626, 6.991, 13.294], [7.488, 3.972, 12.568], [10.12, 9.574, 3.809], [7.582, 4.416, 14.863], [15.183, 5.048, 9.218], [0.918, 2.24, 11.521], [5.543, 1.124, 5.402], [5.064, 7.684, 9.366], [5.285, 14.053, 2.463]], "Te": [[10.954, 1.355, 4.005], [6.987, 3.009, 4.514], [12.24, 2.261, 12.279], [4.088, 6.568, 2.467], [4.321, 8.377, 7.072], [14.149, 9.137, 4.521], [9.196, 5.407, 11.371], [12.677, 12.074, 12.235], [7.394, 14.772, 6.156], [1.286, 10.357, 8.473], [11.25, 8.578, 1.804], [4.386, 1.998, 7.438], [9.32, 3.154, 1.051], [3.813, 12.655, 7.235], [5.466, 3.4, 0.612], [11.724, 9.597, 5.818], [4.17, 13.625, 0.259], [2.017, 12.347, 1.535], [9.832, 1.982, 8.208], [11.463, 6.204, 3.209], [5.218, 13.906, 10.923], [9.472, 7.947, 7.507], [2.592, 8.971, 3.669], [1.913, 2.382, 6.226], [8.763, 12.452, 10.309], [2.057, 8.678, 14.743], [2.078, 3.763, 9.913], [15.175, 6.231, 2.125], [14.369, 3.423, 4.578], [7.168, 8.756, 10.34], [13.332, 3.364, 8.697], [7.568, 1.422, 9.587], [8.792, 5.76, 3.444], [11.989, 4.928, 6.814], [10.208, 12.457, 7.87], [13.139, 11.378, 1.068], [5.735, 6.164, 6.191], [8.174, 1.548, 12.282], [9.386, 10.805, 14.744], [3.74, 0.274, 3.859], [5.664, 11.843, 3.669], [9.377, 4.795, 7.64], [10.752, 14.641, 14.798], [5.635, 9.997, 13.369], [2.742, 1.036, 12.807], [14.674, 14.87, 14.644], [1.535, 14.72, 9.112], [5.645, 5.238, 9.125], [3.355, 8.196, 11.179], [7.529, 14.991, 1.817], [0.749, 11.252, 4.344], [7.821, 6.928, 15.032], [14.813, 6.791, 11.02], [7.334, 12.158, 13.457], [14.533, 0.513, 10.56], [8.049, 8.244, 4.516], [14.434, 10.081, 12.946], [9.379, 11.904, 3.223], [7.504, 10.812, 6.824], [10.158, 9.322, 12.479], [5.162, 4.638, 11.958], [12.074, 15.031, 6.396], [13.639, 7.884, 14.585], [11.278, 7.664, 9.647], [14.747, 14.965, 2.878], [12.648, 13.395, 8.779], [12.946, 3.06, 0.921], [12.035, 12.784, 3.154], [2.27, 4.604, 14.423], [0.336, 6.58, 7.23], [14.609, 3.684, 12.942], [1.971, 12.014, 12.34], [12.968, 9.75, 9.06], [2.965, 4.57, 4.595], [11.911, 5.955, 13.684], [1.768, 2.599, 1.139], [14.752, 14.797, 5.678], [5.559, 9.908, 0.968]]}}, "structure_relaxed_by_dft": {"cubic_cell_side_angstrom": 15.307, "positions_angstrom": {"Si": [[12.936, 13.126, 14.539], [2.986, 10.681, 10.523], [15.063, 8.411, 9.083], [13.312, 1.723, 3.096], [4.783, 12.02, 9.564], [6.038, 12.941, 6.122], [3.061, 10.141, 1.725], [2.126, 6.725, 1.033], [12.697, 1.039, 14.64], [2.737, 14.34, 11.253], [0.985, 4.28, 3.162], [7.103, 2.409, 2.142], [6.993, 11.142, 9.379], [9.768, 6.967, 13.186], [7.652, 3.921, 12.661], [10.354, 9.822, 3.589], [7.715, 4.493, 14.923], [0.062, 5.077, 9.271], [0.869, 2.246, 11.531], [5.464, 1.253, 5.466], [5.124, 7.779, 9.702], [5.281, 14.225, 2.513]], "Te": [[11.106, 1.142, 4.035], [6.766, 3.209, 4.521], [12.299, 2.25, 12.453], [4.041, 6.687, 2.66], [4.404, 8.43, 7.366], [14.197, 9.099, 4.753], [9.29, 5.292, 11.314], [12.801, 12.039, 12.255], [7.36, 15.07, 6.23], [1.527, 10.198, 8.478], [11.496, 8.544, 1.736], [4.308, 2.092, 7.512], [9.313, 3.287, 1.254], [3.822, 12.786, 7.328], [5.524, 3.637, 0.564], [11.735, 9.926, 5.744], [4.092, 13.719, 0.374], [2.005, 12.45, 1.829], [10.136, 1.592, 8.364], [11.403, 6.227, 3.243], [5.221, 14.052, 10.986], [9.155, 7.842, 6.866], [2.544, 9.023, 3.94], [1.794, 2.41, 6.325], [8.785, 12.547, 10.521], [1.884, 8.924, 15.131], [2.138, 3.819, 10.037], [15.247, 6.347, 2.239], [14.369, 3.466, 4.62], [7.285, 8.899, 10.429], [13.473, 3.408, 8.809], [7.742, 1.29, 9.696], [8.692, 5.938, 3.135], [12.133, 5.481, 7.384], [10.307, 12.476, 8.089], [13.289, 11.322, 0.966], [6.448, 6.646, 6.672], [8.283, 1.487, 12.401], [9.57, 10.783, 14.678], [3.704, 0.282, 3.947], [5.816, 12.051, 3.762], [9.744, 3.978, 7.054], [10.872, 14.572, 14.787], [5.587, 10.142, 13.747], [2.652, 1.002, 12.838], [14.765, 14.89, 14.732], [1.523, 14.848, 9.08], [5.744, 5.324, 9.53], [3.423, 8.346, 11.492], [7.494, 15.252, 1.843], [0.613, 11.296, 4.525], [7.875, 7.014, 14.845], [14.894, 6.818, 11.045], [7.398, 12.225, 13.731], [14.606, 0.561, 10.463], [8.172, 8.542, 4.216], [14.538, 9.962, 12.686], [9.589, 12.122, 2.932], [7.528, 11.063, 6.892], [10.361, 9.321, 12.45], [5.226, 4.441, 12.149], [12.129, 14.665, 6.238], [13.749, 7.992, 14.533], [11.307, 7.419, 9.263], [14.989, 15.087, 3.036], [12.948, 13.089, 8.696], [13.01, 2.965, 0.94], [12.286, 12.925, 2.975], [2.194, 4.828, 14.643], [0.209, 6.642, 7.257], [14.662, 3.672, 12.97], [1.92, 12.154, 12.325], [12.919, 9.818, 8.93], [2.845, 4.68, 4.811], [12.048, 5.988, 13.69], [1.858, 2.808, 1.24], [14.859, 15.112, 5.819], [5.546, 9.91, 1.188]]}}, "run_times": ["melt and quench on a learned NEP in LAMMPS, and an anneal on PET-MAD-S 1.6, 6 runs (100 atoms): 1,125 to 1,236 s each on 4 vCPUs (AMD EPYC).", "r²SCAN+rVV10 relaxation in VASP, 6 runs (100 atoms): 647 to 5,324 s each on 16 vCPUs (AMD EPYC, Intel Xeon).", "a step, with no result, 4 runs: 85 to 168 s each on 16 vCPUs (AMD EPYC, Intel Xeon).", "r²SCAN+rVV10 elastic constants in VASP, 6 runs (100 atoms): 812 to 1,388 s each on 16 vCPUs (AMD EPYC, Intel Xeon).", "HSE06 levels in VASP, 4 runs (100 atoms): 174 to 285 s each on 16 vCPUs (AMD EPYC, Intel Xeon).", "r²SCAN optical spectrum in VASP, 4 runs (100 atoms): 459 to 987 s each on 16 vCPUs (AMD EPYC, Intel Xeon)."]}